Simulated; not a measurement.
{"formula": "Cu2ZnSiTe2Se2", "space_group": "Fmm2", "property": "infrared spectrum", "method": {"name": "r²SCAN, from the harmonic vibrations at Γ and the Born charges", "program": "dft", "known_error": "In our tests of r²SCAN on 200 measured infrared and Raman lines of 41 crystals, half of the frequencies were within 1.6% and nine in ten within 7%, soft ones worst, but no intensity was compared with a measurement."}, "notes": ["By symmetry, the optical modes are 3A2, seen in Raman spectra alone; and 6A1 + 6B1 + 6B2, seen in both Raman and infrared spectra.", "Only a few kinds of bond are examined in naming a mode's motion, so it may also stretch others.", "The lines are at their harmonic, transverse frequencies. Stability away from Γ wasn't calculated. Intensities are areas, averaged over directions and for a mole of the formula as it's written. A relative one has the largest as 100, and is null where symmetry forbids the line. Brackets give the direction of the field that is absorbed. Only the main shares of the kinetic energy are given.", "The values leave out spin–orbit coupling.", "The remaining notes are on the crystal's structure and ground state.", "r²SCAN puts Cu's and Ag's filled d levels too high, so such a compound's gap is typically 0.6 to 1.1 eV too narrow, and can close."], "values": {"infrared_active_lines": 18, "strongest_line_cm-1": 342, "its_intensity_km_per_mol": 353, "total_intensity_km_per_mol": 1335, "highest_polar_longitudinal_frequency_cm-1": 381, "lines": [{"frequency_cm-1": 57, "symmetry": "B1 (∥ a)", "relative_intensity": 0, "raman_active": true, "kinetic_energy": "Zn 35%, Se 25%, Cu 19%"}, {"frequency_cm-1": 60, "symmetry": "B2 (∥ b)", "relative_intensity": 0, "raman_active": true, "kinetic_energy": "Cu 32%, Te 32%, Zn 18%"}, {"frequency_cm-1": 72, "symmetry": "A2", "relative_intensity": null, "raman_active": true, "kinetic_energy": "Cu 65%, Te 27%"}, {"frequency_cm-1": 90, "symmetry": "B2 (∥ b)", "relative_intensity": 0, "raman_active": true, "kinetic_energy": "Te 56%, Cu 36%"}, {"frequency_cm-1": 91, "symmetry": "A1 (∥ c)", "relative_intensity": 0, "raman_active": true, "kinetic_energy": "Te 41%, Zn 41%"}, {"frequency_cm-1": 97, "symmetry": "B1 (∥ a)", "relative_intensity": 3, "raman_active": true, "kinetic_energy": "Cu 50%, Se 39%"}, {"frequency_cm-1": 145, "symmetry": "B1 (∥ a)", "relative_intensity": 43, "raman_active": true, "kinetic_energy": "Zn 43%, Cu 28%, Se 27%"}, {"frequency_cm-1": 150, "symmetry": "A1 (∥ c)", "relative_intensity": 7, "raman_active": true, "kinetic_energy": "Cu 74%, Te 17%"}, {"frequency_cm-1": 157, "symmetry": "B2 (∥ b)", "relative_intensity": 8, "raman_active": true, "kinetic_energy": "Cu 61%, Zn 19%, Te 19%"}, {"frequency_cm-1": 157, "symmetry": "A2", "relative_intensity": null, "raman_active": true, "kinetic_energy": "Te 57%, Se 36%"}, {"frequency_cm-1": 158, "symmetry": "A1 (∥ c)", "relative_intensity": 0, "raman_active": true, "kinetic_energy": "Te 49%, Se 42%"}, {"frequency_cm-1": 176, "symmetry": "B1 (∥ a)", "relative_intensity": 0, "raman_active": true, "kinetic_energy": "Cu 55%, Te 40%"}, {"frequency_cm-1": 180, "symmetry": "A1 (∥ c)", "relative_intensity": 3, "raman_active": true, "kinetic_energy": "Se 64%, Te 32%"}, {"frequency_cm-1": 180, "symmetry": "B1 (∥ a)", "relative_intensity": 18, "raman_active": true, "kinetic_energy": "Se 63%, Cu 27%", "motion": "stretches Cu–Se"}, {"frequency_cm-1": 181, "symmetry": "B2 (∥ b)", "relative_intensity": 31, "raman_active": true, "kinetic_energy": "Zn 52%, Te 40%"}, {"frequency_cm-1": 191, "symmetry": "B2 (∥ b)", "relative_intensity": 11, "raman_active": true, "kinetic_energy": "Se 55%, Cu 41%", "motion": "stretches Cu–Se"}, {"frequency_cm-1": 194, "symmetry": "A1 (∥ c)", "relative_intensity": 9, "raman_active": true, "kinetic_energy": "Se 47%, Zn 36%, Te 16%"}, {"frequency_cm-1": 200, "symmetry": "A2", "relative_intensity": null, "raman_active": true, "kinetic_energy": "Se 55%, Cu 28%, Te 16%", "motion": "stretches Cu–Se"}, {"frequency_cm-1": 342, "symmetry": "B1 (∥ a)", "relative_intensity": 100, "raman_active": true, "kinetic_energy": "Si 83%, Se 16%", "motion": "stretches Si–Se"}, {"frequency_cm-1": 346, "symmetry": "B2 (∥ b)", "relative_intensity": 65, "raman_active": true, "kinetic_energy": "Si 90%"}, {"frequency_cm-1": 372, "symmetry": "A1 (∥ c)", "relative_intensity": 76, "raman_active": true, "kinetic_energy": "Si 86%", "motion": "stretches Si–Se"}]}, "structure": {"cell": {"a": 8.094, "b": 8.215, "c": 11.456}, "sites": [["Cu", "8b", 0.25, 0.25, 0], ["Zn", "4a", 0, 0, 0.2297], ["Si", "4a", 0, 0, 0.7298], ["Te", "8c", 0, 0.2421, 0.8653], ["Se", "8d", 0.2351, 0, 0.6103]], "relaxed_in": "r²SCAN", "starting_structure": "a calculated one from the Open Quantum Materials Database"}, "ground_state": {"method": "r²SCAN", "program": "dft", "energy_above_hull_meV_per_atom": 48, "magnetic_order": "none"}, "notes_on_the_results": {"notes": ["The Born charges, as means over directions and each element's atoms, are 0.83 for Cu, 2.23 for Zn, 2.48 for Si, −1.30 for Te and −1.88 for Se. A line's dipole needn't follow from the mean Born charges, since their principal values run from 1.60 to 2.65 for Zn, from −2.01 to −0.60 for Te and from −2.89 to −1.29 for Se."]}, "run_times": {"this_property": ["r²SCAN DFPT Γ-point phonons, permittivity and Born charges with their ground state (8 atoms, 200 k-points, further k-points of its own for the field's response): 2.0 min on 16 vCPUs (AMD EPYC)."]}}